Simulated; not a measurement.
{"series": "The residual resistivity of ZrN (rock salt) with vacancies on sites of Zr", "what_changes": "their number", "about": "These values are gathered from the members' own records, and the series may have further members that aren't given here. A pair of members is compared in the methods that have both. The methods disagree on it if two put it in opposite orders, each by more than any stated margin, and it's otherwise too close to tell if one is within that margin. Signs are counted likewise. A percentage is null where the mean size is within the margin. Agreement between methods doesn't show that they're right.", "quantities": [{"quantity": "the residual resistivity, in µΩ·cm", "methods_and_checks": ["The Kubo–Greenwood formula on plane-wave DFT in VASP, with our own extrapolation from an added scattering rate η to none, in three random supercells of about 200 sites, with their atoms at rest after relaxations by a learned potential and then PBEsol. The cells' scatter leaves a value unsure by several per cent or more, in all the methods alike, so close members' order is unsure. We didn't calculate whether a crystal would hold so much disorder. We compared about 680 of our results with about 3 defects for each 100 sites, in PBEsol, with the dilute limit by another method and program, which they needn't match exactly. In hosts with ample carriers, about 530 defects with no spin gave a median of 0.99 times that limit, with four fifths between 0.78 and 1.22 times, and all between 0.3 and 2.5. Another 70 weak scatterers, whose limit is under 5 µΩ·cm, gave 0.8 to 2.3 times, and 34 that were run with spin 0.2 to 1.9. In semimetals and other hosts with few carriers, 46 gave 0.1 to 3.3 times. That leaves out the cases that we call unresolved and ten whose guests lay in another place, and no larger amount was compared. The functionals share these errors, so their spread is no bound on them. This method narrowly passed its lab check on crystals. r²SCAN (or PBEsol, for three with moments) was off by a factor of 1.32 on average, where our limit for passing is 1.35, against the measured residual resistivities of 21 crystals with 2 to 26% of vacancies or solutes. It gave 0.6 to 1.3 times the measured value, but 3.5 times for one nitride whose perfect crystal is unstable. It put in the right order all ten pairs that differ only in amount, and whose measured values differ by over 20%. None had interstitials or exchanged atoms, and none was of NiAl, TiN, Ru, Mo, Rh or Ir."], "members": [{"member": "2.9 for each 100 of all its sites, which is 6% of its Zr sites", "r²SCAN": 18.0, "PBEsol": 17.7, "LDA": 17.7}, {"member": "5.8 for each 100 of all its sites, which is 12% of its Zr sites", "r²SCAN": 64.4, "PBEsol": 63.6, "LDA": 63.4}, {"member": "12.0 for each 100 of all its sites, which is 24% of its Zr sites", "note": "In r²SCAN the cells differ so much that the value is over 15% unsure. In r²SCAN, PBEsol and LDA the cells have so few levels near the Fermi level that the extrapolation is doubtful. Above about 300 µΩ·cm, localisation and the functionals' too small gaps matter, so the true value may be far higher. It may even be an insulator, for which this method gives a finite value too.", "r²SCAN": 1680.0, "PBEsol": 1590.0, "LDA": 1570.0}], "agreement": {"margin": 2.0, "all methods": {"on_each_member's_sign": {"agree": 3, "disagree": 0}, "on_each_pair's_order": {"agree": 3, "disagree": 0}}, "PBEsol against r²SCAN": {"on_each_member's_sign": {"agree": 3, "disagree": 0}, "on_each_pair's_order": {"agree": 3, "disagree": 0}, "mean_difference": -30.4, "mean_absolute_difference_as_percent_of_the_mean_size": 5.2, "mean_absolute_difference_in_changes_between_members_as_percent_of_their_mean_size": 5.4}, "LDA against r²SCAN": {"on_each_member's_sign": {"agree": 3, "disagree": 0}, "on_each_pair's_order": {"agree": 3, "disagree": 0}, "mean_difference": -37.1, "mean_absolute_difference_as_percent_of_the_mean_size": 6.3, "mean_absolute_difference_in_changes_between_members_as_percent_of_their_mean_size": 6.6}}}]}